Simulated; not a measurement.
{"formula": "CdSiO3", "space_group": "P2_1/c", "property": "relaxed structure and ground state", "method": {"name": "RPBE", "program": "dft", "in_general": "The crystal is relaxed with density functional theory in a plane-wave PAW code, using RPBE, a GGA functional, with spin. DFT starts from a learned potential's guess (PET-MAD or PET-OMat) where that lies near the starting structure, and from the starting structure too where the guess goes far. A few collinear magnetic orders are tried wherever a moment survives, and the relaxation keeps the starting symmetry unless such an order lowers it. All this is at 0 K, for perfectly ordered crystals, without zero-point energy, spin–orbit coupling, a Hubbard U or long-range dispersion forces."}, "values": {"volume_Å3_per_atom": 13.8, "density_g_per_cm3": 4.54, "formation_energy_eV_per_atom": -1.98, "band_gap_eV": 2.54, "least_direct_gap_eV": 2.54, "magnetic_order": "none"}, "structure": {"cell": {"a": 7.122, "b": 7.464, "c": 15.643, "beta": 95.44}, "sites": [["Cd", "4e", 0.0108, 0.1138, 0.2464], ["Cd", "4e", 0.2319, 0.612, 0.5867], ["Cd", "4e", 0.2581, 0.1119, 0.6055], ["Si", "4e", 0.2371, 0.1795, 0.9099], ["Si", "4e", 0.2387, 0.5994, 0.9106], ["Si", "4e", 0.4516, 0.6058, 0.309], ["O", "4e", 0.0429, 0.1399, 0.8458], ["O", "4e", 0.041, 0.6382, 0.8501], ["O", "4e", 0.2107, 0.1427, 0.0101], ["O", "4e", 0.235, 0.6344, 0.0136], ["O", "4e", 0.2998, 0.1105, 0.3978], ["O", "4e", 0.3049, 0.5984, 0.2227], ["O", "4e", 0.3198, 0.1078, 0.196], ["O", "4e", 0.4117, 0.7118, 0.8691], ["O", "4e", 0.4164, 0.0658, 0.8754]], "relaxed_in": "RPBE", "starting_structure": "a measured one from the Crystallography Open Database", "before_relaxation": {"space_group": "P2_1/c", "cell": {"a": 6.946, "b": 7.256, "c": 15.07, "beta": 94.79}, "sites": [["Cd", "4e", 0.0123, 0.1239, 0.2485], ["Cd", "4e", 0.2496, 0.6279, 0.5987], ["Cd", "4e", 0.2537, 0.1199, 0.6015], ["Si", "4e", 0.2385, 0.1612, 0.9101], ["Si", "4e", 0.2394, 0.5902, 0.9106], ["Si", "4e", 0.4539, 0.6233, 0.3014], ["O", "4e", 0.0431, 0.1232, 0.8463], ["O", "4e", 0.0428, 0.6305, 0.8491], ["O", "4e", 0.2259, 0.1201, 0.0132], ["O", "4e", 0.2314, 0.6289, 0.0148], ["O", "4e", 0.2977, 0.1239, 0.4004], ["O", "4e", 0.3046, 0.6241, 0.2141], ["O", "4e", 0.3173, 0.1255, 0.2045], ["O", "4e", 0.4158, 0.6982, 0.8667], ["O", "4e", 0.4167, 0.0551, 0.8659]]}}, "measured": ["Measured at an unlisted temperature: a = 6.946 Å, b = 7.256 Å, c = 15.070 Å and β = 94.79° (Weil, Acta Crystallographica E, 2005; COD 2206022). The relaxed volume is 9.4% larger. In the measured cell, the relaxed fractional coordinates put every atom within 0.24 Å of its measured place."], "notes_on_the_results": {"notes": ["Relaxed CdSiO₃: space group P2_1/c, 60 atoms in the primitive cell, 13.80 Å³ per atom, 4.54 g/cm³", "Neighbours: Cd1 has 7 O (6 at 2.35 to 2.48 and 1 at 2.99 Å). Cd2 has 5 O at 2.21 to 2.54 Å [distorted CdO₅ square pyramid; 1 more O at 3.04 Å]. Cd3 has 6 O at 2.31 to 2.54 Å [CdO₆ octahedron, angles 63 to 110°]. Si1, Si2 and Si3 have 4 O at 1.62 to 1.69 Å [SiO₄ tetrahedron, angles 103 to 122°]. O1, O2 and O7 have 1 Si at 1.64 to 1.66 Å and 3 Cd at 2.31 to 2.54 Å. O3, O4 and O6 have 1 Si at 1.62 to 1.63 Å and 2 Cd at 2.21 to 2.41 Å. O5 has 2 Si at 1.64 and 1.65 Å (145° apart) and 1 Cd at 2.99 Å. O8 and O9 have 2 Si at 1.67 to 1.69 Å (139 to 142° apart) and 1 Cd at 2.46 to 2.54 Å. The shortest Cd–Si distance is 3.11 Å, Si–Si 3.13 Å and Cd–Cd 3.51 Å.", "Formation energy: −1.980 eV per atom, from hcp Cd (space group P6_3/mmc), Si (space group Fd-3m) and O₂ molecules.", "Magnetism: no moments survive from a start with parallel spins.", "Band gap (RPBE): 2.54 eV, direct, at Γ."]}, "run_times": {"this_calculation": ["The learned potential PET-MAD, first guess at the structure, which DFT may not use (60 atoms): 13 s on 4 vCPUs (Intel Xeon).", "RPBE single point, 2 runs (60 atoms): 14 s (18 k-points, spin-polarised) and 16 s (48 k-points) on 16 vCPUs (AMD EPYC).", "RPBE relaxation (60 atoms, 18 k-points, 10 steps): 21 s on 16 vCPUs (AMD EPYC).", "RPBE single point with band energies, 2 runs (60 atoms, 12 k-points): 9 s (bands at 5 k-points) and 40 s (bands at 26 k-points) on 16 vCPUs.", "Together these used 28 vCPU-minutes."]}}